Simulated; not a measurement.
{"formula": "Ca2IrPd3Sn4", "space_group": "P-4m2", "property": "electric field gradients and quadrupole couplings", "method": {"name": "r²SCAN", "program": "our DFT code", "known_error": "These runs use's own PAW data, which differ from the ground state's."}, "notes": ["The gradients are for atoms at rest. Vzz is the tensor's principal value of largest size. A coupling is the size of eQVzz/h, for the isotope's tabulated quadrupole moment Q (Stone, IAEA, INDC(NDS)-0833, 2021). A site's number counts its element's sites in the structure's order.", "Spin–orbit coupling is left out, which can move the gradients at and beside Ir and Sn. In our tests it moved some heavy elements' by next to nothing, and Bi's in Bi₂Se₃ by over half."], "caution": "Some of these results are doubtful; see the notes after them.", "structure": {"cell": {"a": 4.392, "c": 11.335}, "sites": [["Ca", "2g", 0, 0.5, 0.2456], ["Ir", "1a", 0, 0, 0], ["Pd", "1b", 0.5, 0.5, 0], ["Pd", "2g", 0, 0.5, 0.6406], ["Sn", "1c", 0.5, 0.5, 0.5], ["Sn", "1d", 0, 0, 0.5], ["Sn", "2g", 0, 0.5, 0.8707]], "relaxed_in": "r²SCAN", "starting_structure": "a calculated one from the Alexandria database"}, "values": {"sites": {"Ca": {"Vzz_1e21_V_per_m2": 0.6, "asymmetry": 0.55, "isotope": "43Ca", "quadrupole_coupling_size_MHz": 0.59, "highest_NQR_line_MHz": 0.122}, "Ir": {"Vzz_1e21_V_per_m2": -3.63, "asymmetry": 0.0, "Vzz_axis": "along c", "isotope": "191Ir", "quadrupole_coupling_size_MHz": 71.5, "highest_NQR_line_MHz": 35.8}, "Pd1": {"Vzz_1e21_V_per_m2": 4.43, "asymmetry": 0.0, "isotope": "105Pd", "quadrupole_coupling_size_MHz": 70.6, "highest_NQR_line_MHz": 21.2}, "Pd2": {"Vzz_1e21_V_per_m2": -3.34, "asymmetry": 0.03, "isotope": "105Pd", "quadrupole_coupling_size_MHz": 53.2, "highest_NQR_line_MHz": 16.0}, "Sn1": {"Vzz_1e21_V_per_m2": -13.7, "asymmetry": 0.0}, "Sn2": {"Vzz_1e21_V_per_m2": -14.2, "asymmetry": 0.0}, "Sn3": {"Vzz_1e21_V_per_m2": 9.74, "asymmetry": 0.52}}}, "ground_state": {"method": "r²SCAN", "program": "our DFT code", "energy_above_hull_meV_per_atom": 36, "magnetic_order": "none"}, "notes_on_the_results": {"notes": ["By Löwdin's projections in our DFT code, Ir's d orbitals hold 8.21 electrons, and dxy + dx²−y² − (dxz + dyz)/2 − dz² is −0.15, with z along the axis of Vzz. These counts move charge from anions to cations, so they compare only between sites with like neighbours, and to about 0.03 electron. A positive imbalance makes Vzz more positive, but uneven p orbitals, which aren't counted, often outweigh it.", "The gradient at Pd1 and Pd2 is what is left of large parts that cancel. In our repeats of gradients over 0.3 × 10²¹ V/m² that passed our other checks, our DFT code's and VASP's sizes differed by over a quarter at 3 of 36 sites of Pd.", "The gradient at Ir is less sure than the known error says.", "At Ca, Pd1, Pd2, Sn1, Sn2 and Sn3, a coarser mesh of k-points may change the gradient by up to a quarter, or by 0.04 × 10²¹ V/m² where it is small."]}, "run_times": {"this_property": ["Our DFT code, r²SCAN single point with electric field gradients (10 atoms, 1,690 k-points): 98 s on 4 vCPUs (Intel Xeon).", "Our DFT code, r²SCAN single point with electric field gradients on a coarser k-mesh as a check (10 atoms, 800 k-points): 98 s on 4 vCPUs (Intel Xeon).", "Our DFT code, r²SCAN single point (10 atoms, 384 k-points): 42 s on 4 vCPUs (AMD EPYC).", "Together these used 16 vCPU-minutes."]}}